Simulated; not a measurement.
{"formula": "Cs3NpCl6", "space_group": "C2/m", "property": "electric field gradients and quadrupole couplings", "method": {"name": "r²SCAN+U (U = 1 eV on Np)", "program": "dft", "known_error": "In our tests on 74 crystals, none a known magnet or with a U, 83 quadrupole couplings lay typically 10% from the measured ones, but small ones can be far off, and in four salts with nearly degenerate d orbitals Fe's Mössbauer splittings were mostly 1.6 to 3 times too large."}, "notes": ["The gradients are for atoms at rest. Vzz is the tensor's principal value of largest size. A coupling is the size of eQVzz/h, for the isotope's tabulated quadrupole moment Q (Stone, IAEA, INDC(NDS)-0833, 2021). A site's number counts its element's sites in the structure's order.", "Spin–orbit coupling is left out, which can move the gradients at and beside Np. In our tests it moved some heavy elements' by next to nothing, and Bi's in Bi₂Se₃ by over half.", "The gradients are those of the magnetic state, whose order, uneven filling of the orbitals or slight distortion can give a site a gradient or an asymmetry that the structure's symmetry forbids. Where it makes a site's atoms differ, the largest is given. An NQR line leaves out the hyperfine field of that order, which would split it.", "The remaining notes are on the crystal's structure and ground state.", "The ground state's moments on neptunium are the spins alone, without the orbital moments that spin–orbit coupling brings. The real moments on neptunium, and their order, may be quite different, or they may vanish.", "With spin–orbit coupling a gap in r²SCAN+U is usually too narrow, so it needn't be nearer the real one than the gap without.", "r²SCAN+U can choose the wrong magnetic order, or give one to a crystal that really has none."], "caution": "Some of these results are doubtful; see the notes after them.", "structure": {"cell": {"a": 13.97, "b": 8.064, "c": 8.511, "beta": 122.25}, "sites": [["Cs", "2a", 0, 0, 0], ["Cs", "4i", 0.2417, 0, 0.7276], ["Np", "2d", 0, 0.5, 0.5], ["Cl", "4i", 0.2869, 0, 0.178], ["Cl", "8j", 0.073, 0.2634, 0.3542]], "relaxed_in": "r²SCAN+U (U = 1 eV on Np)", "starting_structure": "a calculated one from the Alexandria database"}, "values": {"sites": {"Cs1": {"Vzz_1e21_V_per_m2": -5.78, "asymmetry": 0.06, "isotope": "133Cs", "quadrupole_coupling_size_MHz": 0.479, "highest_NQR_line_MHz": 0.103}, "Cs2": {"Vzz_1e21_V_per_m2": -3.69, "asymmetry": 0.86, "isotope": "133Cs", "quadrupole_coupling_size_MHz": 0.306, "highest_NQR_line_MHz": 0.06}, "Np": {"Vzz_1e21_V_per_m2": null}, "Cl1": {"Vzz_1e21_V_per_m2": 2.85, "asymmetry": 0.3, "Vzz_axis": "towards a neighbouring Np", "isotope": "35Cl", "quadrupole_coupling_size_MHz": 5.63, "highest_NQR_line_MHz": 2.86}, "Cl2": {"Vzz_1e21_V_per_m2": 2.37, "asymmetry": 0.41, "Vzz_axis": "towards a neighbouring Np", "isotope": "35Cl", "quadrupole_coupling_size_MHz": 4.68, "highest_NQR_line_MHz": 2.41}}}, "ground_state": {"method": "r²SCAN+U", "program": "dft", "energy_above_hull_meV_per_atom": 27, "magnetic_order": "ferromagnetic", "kind_of_order_is_decided_in_this_method": false}, "notes_on_the_results": {"notes": ["In 10²¹ V/m², Vzz comes out as −9.95 (asymmetry 0.15) at Np. That isn't given as a value, since the f shell may be partly filled, and this calculation can't be relied on for which of its orbitals are filled.", "By Löwdin's projections, Cl1's p orbital along the axis of Vzz holds 1.78 electrons, and the two across it 1.86 each on average; Cl2's p orbital along the axis of Vzz holds 1.77 electrons, and the two across it 1.85 each on average. These counts move charge from anions to cations, so they compare only between sites with like neighbours, and to about 0.03 electron. In our tests an imbalance of under 0.2 electron followed the gradient poorly.", "Where the asymmetry is near 1, Vzz's sign and axis say little.", "The remaining notes are on the crystal's structure and ground state.", "The crystal lies 27 meV per atom above another structure of this formula, one built by analogy with a form of Cs₃PrCl₆, in space group C2/c.", "The magnetic order is undecided, since the lowest states are too close to rank with confidence. The spins lie 8.1 Å or more apart and hardly couple, so they would be paramagnetic at all but the lowest temperatures.", "The electrons with a U may settle in several states, and this is the lowest that a search found in this cell."]}, "run_times": {"this_property": ["r²SCAN+U single point with electric field gradients (10 atoms, 120 k-points, spin-polarised): 40 s on 16 vCPUs (AMD EPYC).", "r²SCAN+U single point (10 atoms, 120 k-points, spin-polarised): 51 s on 16 vCPUs (Intel Xeon).", "Together these used 24 vCPU-minutes."]}}